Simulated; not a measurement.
{"material": "amorphous Hf₀.₉Sc₀.₁O₁.₉₅ on monolayer MoS₂", "family": "amorphous insulators on monolayer channels", "design": {"channel": "MoS2", "host": "Hf", "guest": "Sc", "share": 0.1, "nitrogen": 0}, "what": "one periodic stack of amorphous Hf₀.₉Sc₀.₁O₁.₉₅ and monolayer MoS₂, with two interfaces", "formula": "Hf34Mo12Sc4H8O78S24", "method": "A stack is periodic, with one perfect trigonal prismatic sheet of 12 formula units between the two faces of a film of the insulator. The film was melted and quenched alone by the learned potential PET-MAD, with every mass set to 25 u, and four hydrogens on each face, which extra anions balance (two H₂O in an oxide). Restraints kept it within 21 Å, the anions apart, and each hydrogen on an anion near its face. That potential, with D3's dispersion, laid the sheet on the film and set the stack's height. Then r²SCAN+rVV10 relaxed its atoms for up to about eight steps at Γ, and r²SCAN at one other k-point lined up the sheet and the film's middle by the potentials at their atoms. The insulator's edges are medians over 6 cells of the glass alone, which PET-MAD quenched and r²SCAN relaxed. They are from PBE0 with 1/ε∞ of exact exchange, in one snapshot of PET-MAD's zero-point and 300 K vibrations. The sheet is cut from the 2H crystal, as r²SCAN+rVV10 relaxes that. Its edges are the free sheet's in HSE06, each moved as spin–orbit coupling moves r²SCAN's. The code is our DFT code, but for the crystal, the spin–orbit shifts and the glass's ε∞, which are VASP's.", "check_against_measurements": {"summary": "This method failed its check, against 20 barriers for holes by photoemission on MoS₂ and WS₂ of one or more layers. A change of insulator was 1.31 eV off (root mean square), where 0.5 was allowed and predicting no change gives 1.28. The values were 1.0 eV off, and the worst, one each of TiO₂ and ZnO, 2.5 eV. Three changes of channel on silica were 0.95 eV off, against 0.57. Six conduction edges by internal photoemission were from 0.4 eV too low to 1.4 eV too high. These figures are from before hydrogen was tethered to the anions in the melt. The channel's gap, which the barrier for electrons subtracts, is unchecked, as are the density, the permittivity and the bonds.", "properties": {}}, "caveats": ["The barriers rest on the dipoles of the film's faces, which the potential and the assumed amount of hydrogen set, and the standard errors leave that out. The potential feels no long-range field, and nothing keeps a film unpolarised. So a stack's barriers are for the film's middle, between faces whose own can differ by 2 eV. An insulator that is grown on a sheet may meet it quite differently, and its screening of the sheet's gap isn't included.", "A stack has a gap if r²SCAN gives it over 0.3 eV at its one k-point. The others are averaged in, and the mean is unsound if they are the majority.", "By our own rule, a cell is partly crystallised if its cations' strongest Bragg peak is over half a perfect crystal's. Glassy ones have 0.15 to 0.4 of it, and some lie between.", "The hybrid's gaps of these glasses can miss those of real films by about 2 eV either way. Silica's is 9.9 eV against a measured 8.9 (Afanas'ev and Stesmans, 2000).", "The quick quench leaves defects in some films, such as molecules of water, or silicon with under four anions."], "against_photoemission": "This very pair wasn't compared. In the check's HfO₂ on multilayer MoS₂, the barrier for holes is 0.19 eV above the median of 2 series of measurements (whose values span 0.2 eV). This design may miss by another amount.", "this_stack": {"electron_barrier_ev": 2.327, "hole_barrier_ev": 1.645, "r2scan_gap_at_one_k_point_ev": 2.103}, "mean_of_all_stacks": {"electron_barrier_ev": 2.398, "hole_barrier_ev": 1.575, "percent_with_a_gap": 100.0}, "partly_crystallised": false, "strongest_bragg_peak_of_the_cations": 0.277, "closest_pair_across_without_hydrogen": {"atoms": "S–O", "angstrom": 2.85}, "hydrogens_on_no_anion": 0, "oxygens_with_two_or_more_hydrogens": 0, "quench_ps": 13.8, "structure_from_learned_potential": {"lattice_angstrom": [[11.0, 0.0, 0.0], [-5.5, 9.526, 0.0], [0.0, 0.0, 23.491]], "sites_fractional": [["Mo", 0.1673, 0.6864, 0.0675], ["S", 0.8361, 0.3538, 0.0005], ["S", 0.8333, 0.3516, 0.1328], ["Mo", 0.3353, 0.018, 0.0663], ["S", 0.001, 0.685, 0.0008], ["S", 0.0007, 0.6858, 0.1336], ["Mo", 0.1685, 0.1847, 0.0672], ["S", 0.833, 0.85, 0.0011], ["S", 0.8355, 0.8532, 0.1337], ["Mo", 0.3339, 0.5182, 0.0685], ["S", 0.0024, 0.1861, 0.0009], ["S", 0.0011, 0.1856, 0.1333], ["Mo", 0.5016, 0.8521, 0.0674], ["S", 0.1679, 0.5206, 0.0027], ["S", 0.1669, 0.5208, 0.1333], ["Mo", 0.5017, 0.3511, 0.0673], ["S", 0.1675, 0.0181, 0.0006], ["S", 0.1685, 0.0165, 0.132], ["Mo", 0.6687, 0.6849, 0.0686], ["S", 0.3349, 0.3522, 0.0017], ["S", 0.3348, 0.3509, 0.1339], ["Mo", 0.8343, 0.0182, 0.0667], ["S", 0.5019, 0.6829, 0.003], ["S", 0.5015, 0.6863, 0.1348], ["Mo", 0.6679, 0.1853, 0.0656], ["S", 0.3348, 0.8508, 0.0009], ["S", 0.3354, 0.8533, 0.1335], ["Mo", 0.835, 0.5194, 0.0673], ["S", 0.5009, 0.1854, 1.0], ["S", 0.5021, 0.1837, 0.1322], ["Mo", 0.0003, 0.8506, 0.0668], ["S", 0.6682, 0.5195, 0.0016], ["S", 0.6683, 0.5177, 0.134], ["Mo", 0.0014, 0.3531, 0.0673], ["S", 0.6679, 0.0174, 1.0], ["S", 0.6689, 0.0217, 0.1317], ["O", 0.1575, 0.0928, 0.7426], ["O", 0.0351, 0.2044, 0.534], ["O", 0.8381, 0.4494, 0.6039], ["O", 0.8468, 0.0866, 0.4237], ["O", 0.1661, 0.1596, 0.2453], ["Hf", 0.1947, 0.6139, 0.5654], ["Hf", 0.2403, 0.2054, 0.6699], ["O", 0.8487, 0.0007, 0.7332], ["O", 0.8598, 0.3658, 0.4366], ["O", 0.3414, 0.6642, 0.3264], ["O", 0.7895, 0.2246, 0.5428], ["O", 0.4372, 0.9071, 0.5499], ["O", 0.8003, 0.0869, 0.6333], ["Hf", 0.5205, 0.6079, 0.6202], ["O", 0.5664, 0.86, 0.7585], ["O", 0.2648, 0.3025, 0.3308], ["O", 0.3063, 0.4852, 0.7831], ["Hf", 0.3203, 0.3262, 0.414], ["Hf", 0.645, 0.933, 0.4419], ["Hf", 0.705, 0.0785, 0.7276], ["O", 0.3185, 0.4107, 0.6836], ["O", 0.5075, 0.5147, 0.4129], ["O", 0.2641, 0.1493, 0.5933], ["O", 0.9121, 0.7832, 0.3622], ["O", 0.9351, 0.8174, 0.7949], ["Hf", 0.4476, 0.2587, 0.5487], ["O", 0.7944, 0.9316, 0.8492], ["O", 0.7816, 0.1893, 0.7974], ["Sc", 0.1249, 0.0835, 0.5206], ["O", 0.1473, 0.0161, 0.3677], ["O", 0.5504, 0.0573, 0.4461], ["Hf", 0.9628, 0.2709, 0.5952], ["O", 0.4387, 0.2657, 0.7095], ["Hf", 0.4021, 0.8562, 0.7111], ["O", 0.7104, 0.7945, 0.6187], ["O", 0.0774, 0.1936, 0.8425], ["Hf", 0.9667, 0.0135, 0.8005], ["O", 0.181, 0.4575, 0.2514], ["Hf", 0.6979, 0.6306, 0.3742], ["O", 0.6193, 0.6178, 0.8084], ["O", 0.7293, 0.7919, 0.4346], ["Hf", 0.8518, 0.3866, 0.7743], ["O", 0.029, 0.4435, 0.5283], ["O", 0.7324, 0.4616, 0.37], ["O", 0.6043, 0.6293, 0.5359], ["O", 0.2744, 0.9448, 0.7036], ["O", 0.4429, 0.7553, 0.4464], ["O", 0.8612, 0.639, 0.5299], ["O", 0.271, 0.8482, 0.3961], ["Hf", 0.6058, 0.2541, 0.411], ["O", 0.0412, 0.4021, 0.7557], ["O", 0.4066, 0.2793, 0.8203], ["Hf", 0.1287, 0.3872, 0.8349], ["O", 0.639, 0.946, 0.2487], ["Sc", 0.5314, 0.7643, 0.2912], ["O", 0.0588, 0.6095, 0.3565], ["Sc", 0.4417, 0.5784, 0.4857], ["O", 0.9676, 0.4338, 0.8555], ["Hf", 0.8889, 0.956, 0.6516], ["O", 0.6255, 0.9046, 0.3558], ["O", 0.678, 0.4307, 0.7559], ["O", 0.2564, 0.4772, 0.898], ["Hf", 0.6253, 0.0477, 0.5803], ["Hf", 0.7802, 0.6467, 0.7452], ["Hf", 0.6084, 0.7898, 0.8283], ["O", 0.7008, 0.211, 0.3461], ["O", 0.6231, 0.3349, 0.4909], ["O", 0.3086, 0.0694, 0.4982], ["Hf", 0.2163, 0.523, 0.7068], ["Hf", 0.8286, 0.4291, 0.5199], ["Hf", 0.3458, 0.9157, 0.4792], ["O", 0.2168, 0.6966, 0.7438], ["O", 0.5805, 0.601, 0.7045], ["O", 0.1993, 0.7065, 0.4906], ["Hf", 0.9352, 0.6885, 0.6113], ["O", 0.5539, 0.9845, 0.6593], ["Hf", 0.4613, 0.4453, 0.758], ["Hf", 0.1132, 0.823, 0.3452], ["O", 0.9547, 0.8172, 0.6877], ["O", 0.3866, 0.6859, 0.6654], ["Hf", 0.2544, 0.6462, 0.3993], ["O", 0.568, 0.2029, 0.5993], ["O", 0.2143, 0.9279, 0.2787], ["O", 0.4594, 0.7575, 0.8823], ["O", 0.1081, 0.4529, 0.6338], ["O", 0.8934, 0.2892, 0.2703], ["O", 0.121, 0.7099, 0.615], ["O", 0.9308, 0.0719, 0.3159], ["O", 0.7651, 0.2799, 0.6979], ["Hf", 0.7912, 0.8037, 0.5243], ["O", 0.5102, 0.0541, 0.7599], ["O", 0.4761, 0.214, 0.2649], ["Hf", 0.9577, 0.9841, 0.3977], ["O", 0.6301, 0.6619, 0.3048], ["Hf", 0.0936, 0.2801, 0.2923], ["O", 0.7699, 0.5778, 0.6631], ["O", 0.4227, 0.2201, 0.3837], ["Hf", 0.3577, 0.0959, 0.7712], ["O", 0.7039, 0.9346, 0.5248], ["O", 0.9768, 0.9221, 0.4761], ["Hf", 0.6545, 0.3654, 0.6602], ["Hf", 0.7493, 0.0712, 0.3079], ["Hf", 0.8956, 0.4108, 0.3536], ["O", 0.1179, 0.1781, 0.4362], ["O", 0.9663, 0.8981, 0.5817], ["O", 0.5209, 0.4161, 0.6087], ["O", 0.9415, 0.6018, 0.7563], ["O", 0.0321, 0.3414, 0.3648], ["O", 0.2417, 0.4704, 0.4381], ["Sc", 0.0089, 0.2849, 0.4561], ["Hf", 0.1023, 0.8069, 0.7518], ["O", 0.3635, 0.3475, 0.4996], ["O", 0.2192, 0.9314, 0.8144], ["Hf", 0.2953, 0.1313, 0.3026], ["O", 0.3591, 0.5819, 0.5636], ["O", 0.0491, 0.1639, 0.6453], ["H", 0.5728, 0.2475, 0.2736], ["H", 0.8886, 0.3186, 0.2318], ["H", 0.2397, 0.5428, 0.2736], ["H", 0.1165, 0.087, 0.2173], ["H", 0.4403, 0.8146, 0.9076], ["H", 0.3301, 0.5753, 0.8978], ["H", 0.9302, 0.4221, 0.8935], ["H", 0.3656, 0.2782, 0.8566]]}, "structure_after_r2scan": {"lattice_angstrom": [[11.0, 0.0, 0.0], [-5.5, 9.526, 0.0], [0.0, 0.0, 23.491]], "sites_fractional": [["Mo", 0.2477, 0.7638, 0.0699], ["S", 0.9153, 0.4303, 0.0025], ["S", 0.9136, 0.4283, 0.1355], ["Mo", 0.4153, 0.0962, 0.0683], ["S", 0.0809, 0.7628, 0.0029], ["S", 0.0802, 0.763, 0.1361], ["Mo", 0.2474, 0.2624, 0.0688], ["S", 0.9138, 0.9286, 0.0028], ["S", 0.9149, 0.9299, 0.1361], ["Mo", 0.414, 0.5956, 0.0693], ["S", 0.0798, 0.2621, 0.0028], ["S", 0.0802, 0.2623, 0.1352], ["Mo", 0.5809, 0.9289, 0.0696], ["S", 0.2476, 0.5983, 0.004], ["S", 0.2481, 0.5971, 0.136], ["Mo", 0.5806, 0.4292, 0.069], ["S", 0.2473, 0.0957, 0.0021], ["S", 0.2501, 0.0962, 0.1345], ["Mo", 0.7479, 0.7621, 0.0699], ["S", 0.4139, 0.4295, 0.0024], ["S", 0.4135, 0.4282, 0.1358], ["Mo", 0.9138, 0.0956, 0.069], ["S", 0.5824, 0.7623, 0.0035], ["S", 0.58, 0.7612, 0.136], ["Mo", 0.7476, 0.2623, 0.0683], ["S", 0.4144, 0.928, 0.0026], ["S", 0.4151, 0.9309, 0.136], ["Mo", 0.9142, 0.5963, 0.0694], ["S", 0.5813, 0.2635, 0.0018], ["S", 0.5818, 0.2625, 0.1349], ["Mo", 0.0812, 0.9294, 0.0691], ["S", 0.7477, 0.5965, 0.0028], ["S", 0.7469, 0.5946, 0.136], ["Mo", 0.0815, 0.4298, 0.0693], ["S", 0.7469, 0.0945, 0.0023], ["S", 0.7476, 0.0968, 0.1353], ["O", 0.1298, 0.0605, 0.7417], ["O", 0.0132, 0.1812, 0.5335], ["O", 0.8164, 0.4288, 0.604], ["O", 0.8285, 0.067, 0.4251], ["O", 0.1318, 0.1304, 0.2461], ["Hf", 0.174, 0.5906, 0.5656], ["Hf", 0.2164, 0.1764, 0.67], ["O", 0.826, 0.9769, 0.7327], ["O", 0.839, 0.3446, 0.437], ["O", 0.3197, 0.642, 0.3265], ["O", 0.7678, 0.2029, 0.5433], ["O", 0.4156, 0.8832, 0.5496], ["O", 0.7785, 0.0636, 0.6326], ["Hf", 0.5, 0.5861, 0.6197], ["O", 0.5429, 0.8339, 0.7587], ["O", 0.2457, 0.2859, 0.3292], ["O", 0.2835, 0.4635, 0.7853], ["Hf", 0.3013, 0.3074, 0.4129], ["Hf", 0.6251, 0.9131, 0.441], ["Hf", 0.6828, 0.0553, 0.7279], ["O", 0.2894, 0.379, 0.6868], ["O", 0.4888, 0.4944, 0.4126], ["O", 0.2404, 0.1254, 0.5922], ["O", 0.8917, 0.765, 0.3614], ["O", 0.9102, 0.7909, 0.7928], ["Hf", 0.4248, 0.235, 0.548], ["O", 0.7661, 0.9023, 0.848], ["O", 0.7599, 0.1674, 0.7968], ["Sc", 0.1037, 0.061, 0.5197], ["O", 0.127, 0.9979, 0.3658], ["O", 0.5283, 0.0348, 0.4455], ["Hf", 0.9422, 0.2478, 0.5951], ["O", 0.415, 0.2384, 0.7094], ["Hf", 0.3805, 0.8309, 0.7103], ["O", 0.6856, 0.7738, 0.6195], ["O", 0.053, 0.169, 0.8408], ["Hf", 0.9404, 0.9863, 0.8004], ["O", 0.1495, 0.4361, 0.2485], ["Hf", 0.6784, 0.6107, 0.3739], ["O", 0.5954, 0.5916, 0.8078], ["O", 0.7065, 0.7697, 0.4343], ["Hf", 0.8282, 0.3645, 0.7728], ["O", 0.0076, 0.4204, 0.5286], ["O", 0.7119, 0.4413, 0.3699], ["O", 0.5838, 0.6069, 0.5358], ["O", 0.2542, 0.9229, 0.7028], ["O", 0.4225, 0.7357, 0.4447], ["O", 0.8382, 0.6152, 0.5287], ["O", 0.2478, 0.8272, 0.3961], ["Hf", 0.5826, 0.2309, 0.4107], ["O", 0.0172, 0.377, 0.7545], ["O", 0.3782, 0.2506, 0.8204], ["Hf", 0.1024, 0.3625, 0.8344], ["O", 0.6081, 0.9249, 0.2471], ["Sc", 0.5101, 0.7453, 0.2925], ["O", 0.0366, 0.5904, 0.3562], ["Sc", 0.4216, 0.5584, 0.4852], ["O", 0.9449, 0.4157, 0.8532], ["Hf", 0.8663, 0.9333, 0.6508], ["O", 0.6117, 0.8898, 0.3543], ["O", 0.6536, 0.4068, 0.7551], ["O", 0.2189, 0.4493, 0.901], ["Hf", 0.6039, 0.0241, 0.5802], ["Hf", 0.7546, 0.6223, 0.7437], ["Hf", 0.5803, 0.7597, 0.8281], ["O", 0.6801, 0.1898, 0.3468], ["O", 0.601, 0.3114, 0.4905], ["O", 0.2879, 0.0466, 0.4972], ["Hf", 0.1931, 0.4974, 0.7072], ["Hf", 0.8063, 0.4058, 0.5196], ["Hf", 0.3249, 0.8921, 0.4787], ["O", 0.1934, 0.6726, 0.7419], ["O", 0.552, 0.5736, 0.7046], ["O", 0.1793, 0.6813, 0.4899], ["Hf", 0.9103, 0.6622, 0.6107], ["O", 0.5318, 0.9605, 0.6591], ["Hf", 0.4352, 0.4183, 0.7583], ["Hf", 0.093, 0.8043, 0.3444], ["O", 0.931, 0.7926, 0.6856], ["O", 0.3637, 0.6596, 0.6647], ["Hf", 0.2305, 0.6237, 0.3991], ["O", 0.5457, 0.1794, 0.5987], ["O", 0.1968, 0.9099, 0.2781], ["O", 0.431, 0.7242, 0.8832], ["O", 0.0876, 0.43, 0.6335], ["O", 0.8712, 0.275, 0.2704], ["O", 0.0975, 0.6869, 0.6136], ["O", 0.9069, 0.0573, 0.3152], ["O", 0.7415, 0.2562, 0.6971], ["Hf", 0.7699, 0.7818, 0.523], ["O", 0.4877, 0.0276, 0.7604], ["O", 0.4516, 0.1997, 0.2605], ["Hf", 0.9382, 0.9662, 0.3965], ["O", 0.6107, 0.6432, 0.3048], ["Hf", 0.0727, 0.2629, 0.2936], ["O", 0.7401, 0.5547, 0.6612], ["O", 0.4013, 0.1986, 0.3815], ["Hf", 0.3353, 0.0689, 0.7712], ["O", 0.682, 0.9122, 0.524], ["O", 0.9555, 0.9006, 0.4743], ["Hf", 0.6299, 0.3413, 0.6591], ["Hf", 0.7248, 0.0547, 0.3037], ["Hf", 0.8738, 0.3919, 0.3541], ["O", 0.0984, 0.1579, 0.4353], ["O", 0.9419, 0.8754, 0.5804], ["O", 0.4943, 0.3901, 0.6085], ["O", 0.9175, 0.5773, 0.7516], ["O", 0.0148, 0.3264, 0.3656], ["O", 0.224, 0.4503, 0.4376], ["Sc", 0.9875, 0.2633, 0.4565], ["Hf", 0.0789, 0.7838, 0.7494], ["O", 0.3435, 0.3251, 0.4983], ["O", 0.1957, 0.9034, 0.8133], ["Hf", 0.2739, 0.1125, 0.3009], ["O", 0.338, 0.5576, 0.563], ["O", 0.0276, 0.1413, 0.6449], ["H", 0.5513, 0.2525, 0.2653], ["H", 0.888, 0.3205, 0.2335], ["H", 0.21, 0.5224, 0.2696], ["H", 0.0621, 0.0441, 0.2285], ["H", 0.4113, 0.7863, 0.905], ["H", 0.2956, 0.5466, 0.9004], ["H", 0.921, 0.4251, 0.8918], ["H", 0.3263, 0.2443, 0.8545]]}, "definitions": "The barrier for holes is the channel's valence edge less the insulator's, and that for electrons is the insulator's conduction edge less the channel's. By our own rule, the glass's valence edge passes over one filled level for every 20 anions, which in oxides usually puts it 0.2 to 0.7 eV under the highest, and with nitrogen can put it further. Its conduction edge passes over up to as many empty levels that are spread over fewer than ten atoms.", "run_times": ["r²SCAN and HSE06 on the channel in our DFT code, 2 runs (3 to 12 atoms): 8 to 30 s each on 16 vCPUs (AMD EPYC, Intel Xeon).", "melt, quench and vibrations of the glass with PET-MAD, 6 runs (106 atoms): 2,211 to 2,326 s each on 4 vCPUs (AMD EPYC).", "r²SCAN relaxation of the glass in our DFT code, 6 runs (106 atoms): 157 to 809 s each on 16 vCPUs (AMD EPYC, Intel Xeon).", "levels of the glass in our DFT code, once with HSE06 and twice with dielectric-dependent PBE0, 6 runs (106 atoms): 526 to 819 s each on 16 vCPUs (AMD EPYC, Intel Xeon).", "melt and quench of the film with PET-MAD, 16 runs (124 atoms): 1,875 to 2,293 s each on 4 vCPUs (AMD EPYC).", "relaxation of the sheet on the film with PET-MAD and D3, 16 runs (160 atoms): 448 to 923 s each on 4 vCPUs (AMD EPYC).", "r²SCAN+rVV10 relaxation of the stack in our DFT code, 16 runs (160 atoms): 98 to 421 s each on 16 vCPUs (AMD EPYC, Intel Xeon)."]}